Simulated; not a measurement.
{"formula": "Y2ScNi9", "space_group": "R-3m", "property": "orbital make-up of the electronic states", "method": {"name": "r²SCAN, with Löwdin's projections of the states", "program": "our DFT code", "known_error": "In our tests on 61 crystals, our DFT code and VASP agreed within 0.05 eV on a centre and 1 point on a share nine times in ten, but another choice of orbitals often changes a share by 10 to 60% of itself, and typically moves a centre by 0.1 eV, or by 0.3 for an early metal's d and 0.7 for a metal's p."}, "notes": ["Our DFT code projects the states on free atoms' orbitals, made orthogonal by Löwdin's method, and our own script averages over energy, so counts and shares are approximate.", "A shell's centre is the mean energy of the middle 80% of its filled states, over all its element's atoms, and its marks are the means around their 10% and 90% points. Its count includes its share of the bonds, so a formally empty shell has one too.", "Energies are from the Fermi level, and states are counted down to −12 eV, or −17 for Y 4d and Sc 3d. A shell may have gaps between its marks, so its centre is a mean and needn't be a level. Weight in a distant band can pull a mark far out, and the centre too.", "Densities of states are of both spins, and are converged to about 5%, except beside narrow peaks and in dips. Those at the Fermi level are averaged over about 0.1 eV, so beside a steep edge they take in its tail.", "The rest of the states lies in shells that aren't named, such as most elements' outer s, or in no orbital, as between the atoms. Most metals' empty p shells aren't projected on, so their neighbours' counts and shares take in part of that weight.", "The d shells of Y and Sc are wide enough to take in part of the neighbours' states, so their weight in the filled states and at the Fermi level can be too high."], "caution": "The crystal's structure or ground state is in some doubt; see the notes after the results.", "values": {"filled_shells": {"Y 4d": {"electrons_per_atom": 2.4, "centre_eV": -2.64, "lower_mark_eV": -4.7, "upper_mark_eV": -0.8}, "Sc 3d": {"electrons_per_atom": 1.8, "centre_eV": -2.41, "lower_mark_eV": -4.6, "upper_mark_eV": -0.4}, "Ni 3d": {"electrons_per_atom": 8.8, "centre_eV": -2.04, "lower_mark_eV": -3.6, "upper_mark_eV": -0.7}}, "states_at_the_fermi_level_per_eV_per_atom": 0.71, "mean_states_per_eV_per_atom_in_ranges_from_the_fermi_level": {"−1.5 to 0 eV": 1.73, "−0.3 to 0 eV": 0.74, "0 to 0.3 eV": 0.85, "0 to 1.5 eV": 0.71}, "shares_at_the_fermi_level_percent": {"Ni 3d": 67, "Y 4d": 10, "Sc 3d": 6, "the rest": 17}, "states_at_the_fermi_level_per_eV_per_atom_of_its_element": {"Y 4d": 0.41, "Sc 3d": 0.52, "Ni 3d": 0.63}}, "structure": {"cell": {"a": 4.869, "c": 24.111}, "sites": [["Y", "6c", 0, 0, 0.1371], ["Sc", "3a", 0, 0, 0], ["Ni", "3b", 0, 0, 0.5], ["Ni", "6c", 0, 0, 0.3333], ["Ni", "18h", 0.1662, 0.8338, 0.2531]], "relaxed_in": "r²SCAN", "starting_structure": "a calculated one from the Alexandria database"}, "ground_state": {"method": "r²SCAN", "program": "our DFT code", "energy_above_hull_meV_per_atom": 47, "magnetic_order": "ferromagnetic", "kind_of_order_is_decided_in_this_method": false}, "notes_on_the_results": {"notes": ["Within 1.5 eV of the Fermi level the density of states, per eV and atom and averaged over about 0.1 eV, is highest (2.86) at −1.10 eV. Within 1.5 eV of the Fermi level it is lowest (0.44) at +0.45 eV.", "The remaining notes are on the crystal's structure and ground state.", "The magnetic order is undecided, since the lowest states are too close to rank with confidence. DFT often gives a metal weak moments that the real one lacks, so this one's may not be real."]}, "run_times": {"this_property": ["Our DFT code, r²SCAN single point with density of states (12 atoms, 9×9×9 k-mesh, 16×16×16 k-mesh for the density of states, spin-polarised): 2.2 min on 16 vCPUs (Intel Xeon)."]}}